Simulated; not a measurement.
{"material": "amorphous Nb₀.₉Al₀.₁O₂.₄ on 4H-SiC", "family": "amorphous insulators on GaN and silicon carbide", "design": {"channel": "4H-SiC", "host": "Nb", "guest": "Al", "share": 0.1, "nitrogen": 0}, "what": "one periodic stack of amorphous Nb₀.₉Al₀.₁O₂.₄ and 4H-SiC(0001), with two interfaces", "formula": "Al3Nb25C120H24O79Si120", "method": "Quenched from the melt with the learned potential PET-MAD, and partly relaxed in r²SCAN with the channel's inner planes held. The barriers use this stack's line-up, HSE06 edges for the channel, and dielectric-dependent PBE0 edges for the vibrating glass. The channel is two mirrored halves, whose backs are capped with hydrogen and face each other across a gap.", "check_against_measurements": {"summary": "Barriers for holes were compared with 18 photoemission values from three groups, mostly of simple oxides on GaN. A change of insulator within one group's values was 0.63 eV off, against 1.03 eV for predicting no change, but among the metal oxides alone it was hardly better than predicting no change. Barriers for electrons failed the same check (1.6 eV off, no better than no change), and oxynitrides, the interface's own dipole and the other properties are unchecked.", "properties": {"barrier for holes": {"bar": "missed, with an error in a change of 0.63 eV, where 0.5 was allowed and predicting no change gives 1.03", "least_change_taken_as_resolved": "0.65 eV"}}, "failed": {"barrier for electrons": "an error in a change of 1.63 eV, against a bar of 0.50 and 1.60 for predicting no change"}}, "known_limit": "Against 12 measured cases on GaN and SiC, ten of this method's conduction edges were within about 0.8 eV, as often high as low. MgO's was about 3 eV too low, and that of an oxide of Al and Ti 1.5 eV too high. So a change in the barrier for electrons between insulators was no better than predicting none.", "caveats": ["By our own rule, a cell is partly crystallised if its cations' strongest Bragg peak is over half a perfect crystal's. Glassy ones have 0.15 to 0.4 of it, and some lie between.", "The hybrid's gaps of these glasses can miss those of real films by about 2 eV either way. Silica's is 9.9 eV against a measured 8.9 (Afanas'ev and Stesmans, 2000), and MgO's barriers on GaN are 2.3 eV for holes and 0.1 for electrons, against a measured 1.2 and 2.8 (Supardan and colleagues, 2019)."], "quench_ps": 13.8, "partly_crystallised": false, "strongest_bragg_peak_of_the_cations": 0.291, "barriers_ev": {"electrons": -0.367, "holes": 2.577}, "r2scan_gap_at_one_k_point_ev": 1.612, "largest_force_left_ev_angstrom": 0.056, "structure_from_learned_potential": {"lattice_angstrom": [[9.228, 5.328, 0.0], [-9.228, 5.328, 0.0], [0.0, 0.0, 48.347]], "sites_fractional": [["Si", 0.9976, 0.4979, 0.5678], ["Si", 0.169, 0.8364, 0.5671], ["Si", 0.0006, 0.0064, 0.567], ["Si", 0.1663, 0.3355, 0.5666], ["Si", 0.3329, 0.6636, 0.5696], ["Si", 0.3287, 0.1654, 0.5677], ["Si", 0.5037, 0.4994, 0.5674], ["Si", 0.6633, 0.8332, 0.5672], ["Si", 0.4968, 0.0056, 0.567], ["Si", 0.6675, 0.3355, 0.5677], ["Si", 0.8359, 0.6712, 0.565], ["Si", 0.833, 0.1707, 0.5682], ["C", 0.1669, 0.6665, 0.5556], ["C", 0.3308, 0.0019, 0.5532], ["C", 0.1671, 0.1699, 0.5534], ["C", 0.3366, 0.5015, 0.5547], ["C", 0.4961, 0.8346, 0.5553], ["C", 0.499, 0.3312, 0.5548], ["C", 0.6666, 0.6682, 0.5536], ["C", 0.8307, 0.0011, 0.5548], ["C", 0.6659, 0.1691, 0.5543], ["C", 0.8329, 0.5017, 0.5537], ["C", 0.0027, 0.8381, 0.5543], ["C", 0.0002, 0.3343, 0.5535], ["Si", 0.167, 0.6664, 0.5157], ["Si", 0.3328, 0.0005, 0.5147], ["Si", 0.1669, 0.1674, 0.5148], ["Si", 0.334, 0.5005, 0.5153], ["Si", 0.4988, 0.8333, 0.5155], ["Si", 0.4996, 0.3326, 0.5153], ["Si", 0.6662, 0.6668, 0.5147], ["Si", 0.8328, 0.0005, 0.5153], ["Si", 0.6666, 0.1673, 0.5152], ["Si", 0.8331, 0.4998, 0.5148], ["Si", 0.0009, 0.8345, 0.5149], ["Si", 0.9999, 0.3333, 0.515], ["C", 0.1667, 0.5, 0.5018], ["C", 0.3333, 0.8333, 0.5018], ["C", 0.1667, 1.0, 0.5018], ["C", 0.3333, 0.3333, 0.5018], ["C", 0.5, 0.6667, 0.5018], ["C", 0.5, 0.1667, 0.5018], ["C", 0.6667, 0.5, 0.5018], ["C", 0.8333, 0.8333, 0.5018], ["C", 0.6667, 1.0, 0.5018], ["C", 0.8333, 0.3333, 0.5018], ["C", 0.0, 0.6667, 0.5018], ["C", 0.0, 0.1667, 0.5018], ["Si", 0.1667, 0.5, 0.4627], ["Si", 0.3333, 0.8333, 0.4627], ["Si", 0.1667, 1.0, 0.4627], ["Si", 0.3333, 0.3333, 0.4627], ["Si", 0.5, 0.6667, 0.4627], ["Si", 0.5, 0.1667, 0.4627], ["Si", 0.6667, 0.5, 0.4627], ["Si", 0.8333, 0.8333, 0.4627], ["Si", 0.6667, 1.0, 0.4627], ["Si", 0.8333, 0.3333, 0.4627], ["Si", 0.0, 0.6667, 0.4627], ["Si", 0.0, 0.1667, 0.4627], ["C", 0.1667, 0.6667, 0.4496], ["C", 0.3333, 0.0, 0.4496], ["C", 0.1667, 0.1667, 0.4496], ["C", 0.3333, 0.5, 0.4496], ["C", 0.5, 0.8333, 0.4496], ["C", 0.5, 0.3333, 0.4496], ["C", 0.6667, 0.6667, 0.4496], ["C", 0.8333, 0.0, 0.4496], ["C", 0.6667, 0.1667, 0.4496], ["C", 0.8333, 0.5, 0.4496], ["C", 0.0, 0.8333, 0.4496], ["C", 0.0, 0.3333, 0.4496], ["Si", 0.1667, 0.6667, 0.4106], ["Si", 0.3333, 0.0, 0.4106], ["Si", 0.1667, 0.1667, 0.4106], ["Si", 0.3333, 0.5, 0.4106], ["Si", 0.5, 0.8333, 0.4106], ["Si", 0.5, 0.3333, 0.4106], ["Si", 0.6667, 0.6667, 0.4106], ["Si", 0.8333, 0.0, 0.4106], ["Si", 0.6667, 0.1667, 0.4106], ["Si", 0.8333, 0.5, 0.4106], ["Si", 0.0, 0.8333, 0.4106], ["Si", 0.0, 0.3333, 0.4106], ["C", 1.0, 0.5, 0.3977], ["C", 0.1667, 0.8333, 0.3977], ["C", 0.0, 0.0, 0.3977], ["C", 0.1667, 0.3333, 0.3977], ["C", 0.3333, 0.6667, 0.3977], ["C", 0.3333, 0.1667, 0.3977], ["C", 0.5, 0.5, 0.3977], ["C", 0.6667, 0.8333, 0.3977], ["C", 0.5, 1.0, 0.3977], ["C", 0.6667, 0.3333, 0.3977], ["C", 0.8333, 0.6667, 0.3977], ["C", 0.8333, 0.1667, 0.3977], ["Si", 1.0, 0.5, 0.3585], ["Si", 0.1667, 0.8333, 0.3585], ["Si", 0.0, 0.0, 0.3585], ["Si", 0.1667, 0.3333, 0.3585], ["Si", 0.3333, 0.6667, 0.3585], ["Si", 0.3333, 0.1667, 0.3585], ["Si", 0.5, 0.5, 0.3585], ["Si", 0.6667, 0.8333, 0.3585], ["Si", 0.5, 1.0, 0.3585], ["Si", 0.6667, 0.3333, 0.3585], ["Si", 0.8333, 0.6667, 0.3585], ["Si", 0.8333, 0.1667, 0.3585], ["C", 0.1667, 0.6667, 0.3455], ["C", 0.3333, 0.0, 0.3455], ["C", 0.1667, 0.1667, 0.3455], ["C", 0.3333, 0.5, 0.3455], ["C", 0.5, 0.8333, 0.3455], ["C", 0.5, 0.3333, 0.3455], ["C", 0.6667, 0.6667, 0.3455], ["C", 0.8333, 0.0, 0.3455], ["C", 0.6667, 0.1667, 0.3455], ["C", 0.8333, 0.5, 0.3455], ["C", 0.0, 0.8333, 0.3455], ["C", 0.0, 0.3333, 0.3455], ["H", 0.1667, 0.6667, 0.3233], ["H", 0.3333, 0.0, 0.3233], ["H", 0.1667, 0.1667, 0.3233], ["H", 0.3333, 0.5, 0.3233], ["H", 0.5, 0.8333, 0.3233], ["H", 0.5, 0.3333, 0.3233], ["H", 0.6667, 0.6667, 0.3233], ["H", 0.8333, 0.0, 0.3233], ["H", 0.6667, 0.1667, 0.3233], ["H", 0.8333, 0.5, 0.3233], ["H", 0.0, 0.8333, 0.3233], ["H", 0.0, 0.3333, 0.3233], ["Si", 0.0042, 0.5031, 0.9997], ["Si", 0.164, 0.8319, 0.9995], ["Si", 0.0033, 0.9969, 0.9987], ["Si", 0.1728, 0.335, 0.9998], ["Si", 0.3323, 0.6678, 0.0008], ["Si", 0.3346, 0.1675, 0.0006], ["Si", 0.5007, 0.5011, 0.0006], ["Si", 0.6681, 0.8395, 0.9988], ["Si", 0.5006, 0.003, 0.0007], ["Si", 0.6685, 0.3358, 0.0018], ["Si", 0.8364, 0.6705, 0.9983], ["Si", 0.8343, 0.1681, 0.0015], ["C", 0.1671, 0.6686, 0.0137], ["C", 0.3322, 0.9994, 0.0126], ["C", 0.1678, 0.1666, 0.0127], ["C", 0.3351, 0.5024, 0.0135], ["C", 0.5009, 0.8357, 0.0127], ["C", 0.5011, 0.3344, 0.0138], ["C", 0.6683, 0.6706, 0.0115], ["C", 0.8365, 0.0013, 0.0125], ["C", 0.6674, 0.1685, 0.0141], ["C", 0.8358, 0.5023, 0.0122], ["C", 0.0008, 0.8325, 0.0136], ["C", 0.0037, 0.3353, 0.0122], ["Si", 0.1664, 0.6672, 0.0522], ["Si", 0.3326, 0.9995, 0.0519], ["Si", 0.1666, 0.1663, 0.0518], ["Si", 0.3335, 0.5004, 0.0522], ["Si", 0.5003, 0.8337, 0.0519], ["Si", 0.5, 0.3335, 0.0525], ["Si", 0.6674, 0.668, 0.0513], ["Si", 0.8341, 0.9997, 0.0517], ["Si", 0.6666, 0.1668, 0.0526], ["Si", 0.8342, 0.5011, 0.0517], ["Si", 0.0001, 0.8331, 0.0519], ["Si", 0.001, 0.3339, 0.0518], ["C", 0.1667, 0.5, 0.065], ["C", 0.3333, 0.8333, 0.065], ["C", 0.1667, 1.0, 0.065], ["C", 0.3333, 0.3333, 0.065], ["C", 0.5, 0.6667, 0.065], ["C", 0.5, 0.1667, 0.065], ["C", 0.6667, 0.5, 0.065], ["C", 0.8333, 0.8333, 0.065], ["C", 0.6667, 1.0, 0.065], ["C", 0.8333, 0.3333, 0.065], ["C", 0.0, 0.6667, 0.065], ["C", 0.0, 0.1667, 0.065], ["Si", 0.1667, 0.5, 0.1042], ["Si", 0.3333, 0.8333, 0.1042], ["Si", 0.1667, 1.0, 0.1042], ["Si", 0.3333, 0.3333, 0.1042], ["Si", 0.5, 0.6667, 0.1042], ["Si", 0.5, 0.1667, 0.1042], ["Si", 0.6667, 0.5, 0.1042], ["Si", 0.8333, 0.8333, 0.1042], ["Si", 0.6667, 1.0, 0.1042], ["Si", 0.8333, 0.3333, 0.1042], ["Si", 0.0, 0.6667, 0.1042], ["Si", 0.0, 0.1667, 0.1042], ["C", 0.1667, 0.6667, 0.1172], ["C", 0.3333, 0.0, 0.1172], ["C", 0.1667, 0.1667, 0.1172], ["C", 0.3333, 0.5, 0.1172], ["C", 0.5, 0.8333, 0.1172], ["C", 0.5, 0.3333, 0.1172], ["C", 0.6667, 0.6667, 0.1172], ["C", 0.8333, 0.0, 0.1172], ["C", 0.6667, 0.1667, 0.1172], ["C", 0.8333, 0.5, 0.1172], ["C", 0.0, 0.8333, 0.1172], ["C", 0.0, 0.3333, 0.1172], ["Si", 0.1667, 0.6667, 0.1562], ["Si", 0.3333, 0.0, 0.1562], ["Si", 0.1667, 0.1667, 0.1562], ["Si", 0.3333, 0.5, 0.1562], ["Si", 0.5, 0.8333, 0.1562], ["Si", 0.5, 0.3333, 0.1562], ["Si", 0.6667, 0.6667, 0.1562], ["Si", 0.8333, 0.0, 0.1562], ["Si", 0.6667, 0.1667, 0.1562], ["Si", 0.8333, 0.5, 0.1562], ["Si", 0.0, 0.8333, 0.1562], ["Si", 0.0, 0.3333, 0.1562], ["C", 1.0, 0.5, 0.1691], ["C", 0.1667, 0.8333, 0.1691], ["C", 0.0, 0.0, 0.1691], ["C", 0.1667, 0.3333, 0.1691], ["C", 0.3333, 0.6667, 0.1691], ["C", 0.3333, 0.1667, 0.1691], ["C", 0.5, 0.5, 0.1691], ["C", 0.6667, 0.8333, 0.1691], ["C", 0.5, 1.0, 0.1691], ["C", 0.6667, 0.3333, 0.1691], ["C", 0.8333, 0.6667, 0.1691], ["C", 0.8333, 0.1667, 0.1691], ["Si", 1.0, 0.5, 0.2083], ["Si", 0.1667, 0.8333, 0.2083], ["Si", 0.0, 0.0, 0.2083], ["Si", 0.1667, 0.3333, 0.2083], ["Si", 0.3333, 0.6667, 0.2083], ["Si", 0.3333, 0.1667, 0.2083], ["Si", 0.5, 0.5, 0.2083], ["Si", 0.6667, 0.8333, 0.2083], ["Si", 0.5, 1.0, 0.2083], ["Si", 0.6667, 0.3333, 0.2083], ["Si", 0.8333, 0.6667, 0.2083], ["Si", 0.8333, 0.1667, 0.2083], ["C", 0.1667, 0.6667, 0.2214], ["C", 0.3333, 0.0, 0.2214], ["C", 0.1667, 0.1667, 0.2214], ["C", 0.3333, 0.5, 0.2214], ["C", 0.5, 0.8333, 0.2214], ["C", 0.5, 0.3333, 0.2214], ["C", 0.6667, 0.6667, 0.2214], ["C", 0.8333, 0.0, 0.2214], ["C", 0.6667, 0.1667, 0.2214], ["C", 0.8333, 0.5, 0.2214], ["C", 0.0, 0.8333, 0.2214], ["C", 0.0, 0.3333, 0.2214], ["H", 0.1667, 0.6667, 0.2435], ["H", 0.3333, 0.0, 0.2435], ["H", 0.1667, 0.1667, 0.2435], ["H", 0.3333, 0.5, 0.2435], ["H", 0.5, 0.8333, 0.2435], ["H", 0.5, 0.3333, 0.2435], ["H", 0.6667, 0.6667, 0.2435], ["H", 0.8333, 0.0, 0.2435], ["H", 0.6667, 0.1667, 0.2435], ["H", 0.8333, 0.5, 0.2435], ["H", 0.0, 0.8333, 0.2435], ["H", 0.0, 0.3333, 0.2435], ["O", 0.3502, 0.1743, 0.9663], ["O", 0.2204, 0.3281, 0.6474], ["Nb", 0.1542, 0.1643, 0.6273], ["O", 0.8378, 0.5942, 0.8673], ["O", 0.456, 0.292, 0.9207], ["O", 0.7712, 0.2245, 0.651], ["O", 0.8141, 0.1625, 0.9678], ["O", 0.0997, 0.5131, 0.6496], ["O", 0.8076, 0.8387, 0.8612], ["O", 0.9984, 0.7628, 0.8244], ["O", 0.487, 0.4824, 0.9673], ["Nb", 0.8639, 0.9544, 0.8916], ["O", 0.9481, 0.3915, 0.8798], ["O", 0.6436, 0.7813, 0.7496], ["Nb", 0.7034, 0.0283, 0.9401], ["O", 0.6601, 0.6522, 0.6469], ["O", 0.983, 0.4821, 0.601], ["O", 0.6865, 0.9044, 0.66], ["O", 0.6839, 0.3522, 0.6024], ["Nb", 0.1617, 0.7248, 0.8138], ["O", 0.1982, 0.34, 0.9663], ["O", 0.4706, 0.8931, 0.6418], ["Nb", 0.9901, 0.5893, 0.883], ["O", 0.6526, 0.8668, 0.9076], ["O", 0.0322, 0.6158, 0.7017], ["O", 0.3123, 0.1546, 0.602], ["Nb", 0.0341, 0.6315, 0.6634], ["O", 0.4931, 0.641, 0.7972], ["O", 0.5361, 0.9676, 0.7557], ["Nb", 0.521, 0.1946, 0.9434], ["O", 0.8648, 0.1076, 0.9184], ["Nb", 0.3452, 0.3722, 0.9388], ["Nb", 0.1713, 0.6501, 0.9404], ["Nb", 0.3947, 0.5542, 0.8332], ["O", 0.2664, 0.6284, 0.8203], ["O", 0.849, 0.6813, 0.9651], ["Nb", 0.6324, 0.0527, 0.6648], ["O", 0.3387, 0.3677, 0.8128], ["Nb", 0.4509, 0.7203, 0.9023], ["Nb", 0.7033, 0.964, 0.7341], ["O", 0.4027, 0.3049, 0.694], ["Nb", 0.805, 0.6957, 0.8323], ["O", 0.0251, 0.5168, 0.966], ["O", 0.3162, 0.6661, 0.9672], ["Al", 0.9925, 0.8235, 0.9464], ["O", 0.0104, 0.9785, 0.9658], ["O", 0.5269, 0.4632, 0.7619], ["O", 0.2018, 0.8136, 0.7446], ["Nb", 0.5454, 0.7561, 0.6356], ["Nb", 0.3353, 0.1245, 0.6895], ["O", 0.1312, 0.6914, 0.8587], ["O", 0.1992, 0.3018, 0.7574], ["Nb", 0.0186, 0.6321, 0.7433], ["O", 0.3697, 0.1488, 0.7756], ["O", 0.2031, 0.8048, 0.6542], ["O", 0.9922, 0.1318, 0.8722], ["O", 0.855, 0.1117, 0.7542], ["O", 0.5103, 0.0237, 0.9667], ["O", 0.172, 0.3385, 0.6008], ["Nb", 0.328, 0.9628, 0.6286], ["O", 0.646, 0.8176, 0.6008], ["O", 0.395, 0.0738, 0.7233], ["O", 0.4719, 0.0966, 0.6642], ["O", 0.9896, 0.0628, 0.6527], ["O", 0.4278, 0.5489, 0.9182], ["O", 0.5316, 0.4992, 0.6012], ["Nb", 0.3695, 0.9796, 0.7578], ["O", 0.0293, 0.2494, 0.7049], ["O", 0.6588, 0.3282, 0.9671], ["O", 0.9412, 0.7703, 0.6697], ["O", 0.1864, 0.8512, 0.6014], ["Al", 0.8348, 0.3372, 0.6197], ["O", 0.8688, 0.6552, 0.7492], ["O", 0.6467, 0.0435, 0.7036], ["O", 0.0578, 0.6193, 0.784], ["Nb", 0.6545, 0.6649, 0.7792], ["O", 0.8295, 0.1891, 0.6011], ["Nb", 0.0881, 0.3258, 0.885], ["O", 0.0331, 0.6929, 0.9198], ["O", 0.1511, 0.8193, 0.965], ["O", 0.3913, 0.6044, 0.6513], ["O", 0.6131, 0.125, 0.9202], ["O", 0.4136, 0.7003, 0.8663], ["O", 0.6672, 0.8689, 0.9651], ["O", 0.1296, 0.0235, 0.7015], ["O", 0.992, 0.4345, 0.7442], ["O", 0.0133, 0.0294, 0.6001], ["Nb", 0.9557, 0.9385, 0.6819], ["O", 0.3333, 0.6445, 0.6037], ["O", 0.2308, 0.4172, 0.8601], ["Nb", 0.3609, 0.3192, 0.7769], ["O", 0.1595, 0.528, 0.9121], ["O", 0.8354, 0.5003, 0.6445], ["Al", 0.2334, 0.4886, 0.6301], ["O", 0.711, 0.5529, 0.8056], ["O", 0.4768, 0.0223, 0.6002], ["Nb", 0.0261, 0.2806, 0.7394], ["O", 0.1859, 0.2876, 0.9137], ["O", 0.239, 0.0658, 0.6493], ["O", 0.8217, 0.9258, 0.7097], ["O", 0.298, 0.893, 0.797], ["O", 0.8367, 0.678, 0.5995], ["O", 0.3562, 0.8033, 0.9201], ["Nb", 0.704, 0.5464, 0.624], ["O", 0.951, 0.8858, 0.9141], ["O", 0.7817, 0.8129, 0.8038], ["O", 0.569, 0.5953, 0.8464]]}, "structure_after_r2scan": {"lattice_angstrom": [[9.228, 5.328, 0.0], [-9.228, 5.328, 0.0], [0.0, 0.0, 48.347]], "sites_fractional": [["Si", 0.9957, 0.4953, 0.5677], ["Si", 0.1682, 0.8344, 0.5672], ["Si", 1.0, 0.0047, 0.5663], ["Si", 0.1645, 0.3333, 0.5663], ["Si", 0.3318, 0.6612, 0.5693], ["Si", 0.3285, 0.1673, 0.5665], ["Si", 0.5033, 0.4984, 0.5667], ["Si", 0.6627, 0.8314, 0.5667], ["Si", 0.4951, 0.0023, 0.5673], ["Si", 0.6658, 0.3329, 0.5669], ["Si", 0.8347, 0.6688, 0.5649], ["Si", 0.8317, 0.1683, 0.5678], ["C", 0.1656, 0.6646, 0.5557], ["C", 0.3304, 0.001, 0.5536], ["C", 0.1653, 0.1687, 0.5528], ["C", 0.3354, 0.4994, 0.5546], ["C", 0.4955, 0.8329, 0.5553], ["C", 0.4991, 0.3313, 0.5541], ["C", 0.6665, 0.6672, 0.5534], ["C", 0.8299, 0.9994, 0.5546], ["C", 0.6639, 0.1661, 0.5543], ["C", 0.832, 0.5, 0.5536], ["C", 0.0018, 0.8359, 0.5544], ["C", 0.9988, 0.3326, 0.5534], ["Si", 0.1667, 0.666, 0.5156], ["Si", 0.3327, 0.0001, 0.5148], ["Si", 0.1664, 0.1672, 0.5144], ["Si", 0.3338, 0.5, 0.5152], ["Si", 0.4986, 0.8331, 0.5155], ["Si", 0.4998, 0.3327, 0.5149], ["Si", 0.6664, 0.6666, 0.5145], ["Si", 0.8326, 0.0002, 0.5152], ["Si", 0.666, 0.1665, 0.5151], ["Si", 0.8331, 0.4995, 0.5147], ["Si", 0.0008, 0.834, 0.5149], ["Si", 0.9997, 0.333, 0.5149], ["C", 0.1667, 0.5, 0.5018], ["C", 0.3333, 0.8333, 0.5018], ["C", 0.1667, 1.0, 0.5018], ["C", 0.3333, 0.3333, 0.5018], ["C", 0.5, 0.6667, 0.5018], ["C", 0.5, 0.1667, 0.5018], ["C", 0.6667, 0.5, 0.5018], ["C", 0.8333, 0.8333, 0.5018], ["C", 0.6667, 1.0, 0.5018], ["C", 0.8333, 0.3333, 0.5018], ["C", 0.0, 0.6667, 0.5018], ["C", 0.0, 0.1667, 0.5018], ["Si", 0.1667, 0.5, 0.4627], ["Si", 0.3333, 0.8333, 0.4627], ["Si", 0.1667, 1.0, 0.4627], ["Si", 0.3333, 0.3333, 0.4627], ["Si", 0.5, 0.6667, 0.4627], ["Si", 0.5, 0.1667, 0.4627], ["Si", 0.6667, 0.5, 0.4627], ["Si", 0.8333, 0.8333, 0.4627], ["Si", 0.6667, 1.0, 0.4627], ["Si", 0.8333, 0.3333, 0.4627], ["Si", 0.0, 0.6667, 0.4627], ["Si", 0.0, 0.1667, 0.4627], ["C", 0.1667, 0.6667, 0.4496], ["C", 0.3333, 0.0, 0.4496], ["C", 0.1667, 0.1667, 0.4496], ["C", 0.3333, 0.5, 0.4496], ["C", 0.5, 0.8333, 0.4496], ["C", 0.5, 0.3333, 0.4496], ["C", 0.6667, 0.6667, 0.4496], ["C", 0.8333, 0.0, 0.4496], ["C", 0.6667, 0.1667, 0.4496], ["C", 0.8333, 0.5, 0.4496], ["C", 0.0, 0.8333, 0.4496], ["C", 0.0, 0.3333, 0.4496], ["Si", 0.1667, 0.6667, 0.4106], ["Si", 0.3333, 0.0, 0.4106], ["Si", 0.1667, 0.1667, 0.4106], ["Si", 0.3333, 0.5, 0.4106], ["Si", 0.5, 0.8333, 0.4106], ["Si", 0.5, 0.3333, 0.4106], ["Si", 0.6667, 0.6667, 0.4106], ["Si", 0.8333, 0.0, 0.4106], ["Si", 0.6667, 0.1667, 0.4106], ["Si", 0.8333, 0.5, 0.4106], ["Si", 0.0, 0.8333, 0.4106], ["Si", 0.0, 0.3333, 0.4106], ["C", 1.0, 0.5, 0.3977], ["C", 0.1667, 0.8333, 0.3977], ["C", 0.0, 0.0, 0.3977], ["C", 0.1667, 0.3333, 0.3977], ["C", 0.3333, 0.6667, 0.3977], ["C", 0.3333, 0.1667, 0.3977], ["C", 0.5, 0.5, 0.3977], ["C", 0.6667, 0.8333, 0.3977], ["C", 0.5, 1.0, 0.3977], ["C", 0.6667, 0.3333, 0.3977], ["C", 0.8333, 0.6667, 0.3977], ["C", 0.8333, 0.1667, 0.3977], ["Si", 1.0, 0.5, 0.3585], ["Si", 0.1667, 0.8333, 0.3585], ["Si", 0.0, 0.0, 0.3585], ["Si", 0.1667, 0.3333, 0.3585], ["Si", 0.3333, 0.6667, 0.3585], ["Si", 0.3333, 0.1667, 0.3585], ["Si", 0.5, 0.5, 0.3585], ["Si", 0.6667, 0.8333, 0.3585], ["Si", 0.5, 1.0, 0.3585], ["Si", 0.6667, 0.3333, 0.3585], ["Si", 0.8333, 0.6667, 0.3585], ["Si", 0.8333, 0.1667, 0.3585], ["C", 0.1667, 0.6667, 0.3455], ["C", 0.3333, 0.0, 0.3455], ["C", 0.1667, 0.1667, 0.3455], ["C", 0.3333, 0.5, 0.3455], ["C", 0.5, 0.8333, 0.3455], ["C", 0.5, 0.3333, 0.3455], ["C", 0.6667, 0.6667, 0.3455], ["C", 0.8333, 0.0, 0.3455], ["C", 0.6667, 0.1667, 0.3455], ["C", 0.8333, 0.5, 0.3455], ["C", 0.0, 0.8333, 0.3455], ["C", 0.0, 0.3333, 0.3455], ["H", 0.1667, 0.6667, 0.3233], ["H", 0.3333, 0.0, 0.3233], ["H", 0.1667, 0.1667, 0.3233], ["H", 0.3333, 0.5, 0.3233], ["H", 0.5, 0.8333, 0.3233], ["H", 0.5, 0.3333, 0.3233], ["H", 0.6667, 0.6667, 0.3233], ["H", 0.8333, 0.0, 0.3233], ["H", 0.6667, 0.1667, 0.3233], ["H", 0.8333, 0.5, 0.3233], ["H", 0.0, 0.8333, 0.3233], ["H", 0.0, 0.3333, 0.3233], ["Si", 0.0034, 0.5003, 0.9997], ["Si", 0.1635, 0.8296, 0.9989], ["Si", 0.0022, 0.9977, 0.9997], ["Si", 0.1729, 0.3328, 0.9997], ["Si", 0.3313, 0.665, 0.9999], ["Si", 0.3352, 0.1665, 0.0005], ["Si", 0.5008, 0.4995, 0.0001], ["Si", 0.6683, 0.8375, 0.9986], ["Si", 0.4975, 0.9993, 0.0008], ["Si", 0.6688, 0.3335, 0.0014], ["Si", 0.8347, 0.668, 0.9988], ["Si", 0.8346, 0.1662, 0.0011], ["C", 0.1669, 0.6668, 0.0131], ["C", 0.3307, 0.9977, 0.0126], ["C", 0.1683, 0.1656, 0.0128], ["C", 0.3351, 0.5009, 0.0131], ["C", 0.4999, 0.833, 0.0121], ["C", 0.502, 0.3334, 0.0135], ["C", 0.6673, 0.6687, 0.0115], ["C", 0.8353, 0.0001, 0.0127], ["C", 0.6672, 0.1659, 0.0134], ["C", 0.8354, 0.5004, 0.0121], ["C", 0.0004, 0.8317, 0.0134], ["C", 0.0034, 0.333, 0.012], ["Si", 0.1664, 0.6669, 0.052], ["Si", 0.3319, 0.9991, 0.0519], ["Si", 0.1669, 0.1662, 0.0519], ["Si", 0.3335, 0.5002, 0.052], ["Si", 0.4999, 0.8329, 0.0517], ["Si", 0.5002, 0.3333, 0.0523], ["Si", 0.6669, 0.6675, 0.0514], ["Si", 0.8335, 0.9995, 0.0519], ["Si", 0.6666, 0.1663, 0.0524], ["Si", 0.834, 0.5005, 0.0518], ["Si", 0.0002, 0.8329, 0.0519], ["Si", 0.001, 0.3334, 0.0518], ["C", 0.1667, 0.5, 0.065], ["C", 0.3333, 0.8333, 0.065], ["C", 0.1667, 1.0, 0.065], ["C", 0.3333, 0.3333, 0.065], ["C", 0.5, 0.6667, 0.065], ["C", 0.5, 0.1667, 0.065], ["C", 0.6667, 0.5, 0.065], ["C", 0.8333, 0.8333, 0.065], ["C", 0.6667, 1.0, 0.065], ["C", 0.8333, 0.3333, 0.065], ["C", 0.0, 0.6667, 0.065], ["C", 0.0, 0.1667, 0.065], ["Si", 0.1667, 0.5, 0.1042], ["Si", 0.3333, 0.8333, 0.1042], ["Si", 0.1667, 1.0, 0.1042], ["Si", 0.3333, 0.3333, 0.1042], ["Si", 0.5, 0.6667, 0.1042], ["Si", 0.5, 0.1667, 0.1042], ["Si", 0.6667, 0.5, 0.1042], ["Si", 0.8333, 0.8333, 0.1042], ["Si", 0.6667, 1.0, 0.1042], ["Si", 0.8333, 0.3333, 0.1042], ["Si", 0.0, 0.6667, 0.1042], ["Si", 0.0, 0.1667, 0.1042], ["C", 0.1667, 0.6667, 0.1172], ["C", 0.3333, 0.0, 0.1172], ["C", 0.1667, 0.1667, 0.1172], ["C", 0.3333, 0.5, 0.1172], ["C", 0.5, 0.8333, 0.1172], ["C", 0.5, 0.3333, 0.1172], ["C", 0.6667, 0.6667, 0.1172], ["C", 0.8333, 0.0, 0.1172], ["C", 0.6667, 0.1667, 0.1172], ["C", 0.8333, 0.5, 0.1172], ["C", 0.0, 0.8333, 0.1172], ["C", 0.0, 0.3333, 0.1172], ["Si", 0.1667, 0.6667, 0.1562], ["Si", 0.3333, 0.0, 0.1562], ["Si", 0.1667, 0.1667, 0.1562], ["Si", 0.3333, 0.5, 0.1562], ["Si", 0.5, 0.8333, 0.1562], ["Si", 0.5, 0.3333, 0.1562], ["Si", 0.6667, 0.6667, 0.1562], ["Si", 0.8333, 0.0, 0.1562], ["Si", 0.6667, 0.1667, 0.1562], ["Si", 0.8333, 0.5, 0.1562], ["Si", 0.0, 0.8333, 0.1562], ["Si", 0.0, 0.3333, 0.1562], ["C", 1.0, 0.5, 0.1691], ["C", 0.1667, 0.8333, 0.1691], ["C", 0.0, 0.0, 0.1691], ["C", 0.1667, 0.3333, 0.1691], ["C", 0.3333, 0.6667, 0.1691], ["C", 0.3333, 0.1667, 0.1691], ["C", 0.5, 0.5, 0.1691], ["C", 0.6667, 0.8333, 0.1691], ["C", 0.5, 1.0, 0.1691], ["C", 0.6667, 0.3333, 0.1691], ["C", 0.8333, 0.6667, 0.1691], ["C", 0.8333, 0.1667, 0.1691], ["Si", 1.0, 0.5, 0.2083], ["Si", 0.1667, 0.8333, 0.2083], ["Si", 0.0, 0.0, 0.2083], ["Si", 0.1667, 0.3333, 0.2083], ["Si", 0.3333, 0.6667, 0.2083], ["Si", 0.3333, 0.1667, 0.2083], ["Si", 0.5, 0.5, 0.2083], ["Si", 0.6667, 0.8333, 0.2083], ["Si", 0.5, 1.0, 0.2083], ["Si", 0.6667, 0.3333, 0.2083], ["Si", 0.8333, 0.6667, 0.2083], ["Si", 0.8333, 0.1667, 0.2083], ["C", 0.1667, 0.6667, 0.2214], ["C", 0.3333, 0.0, 0.2214], ["C", 0.1667, 0.1667, 0.2214], ["C", 0.3333, 0.5, 0.2214], ["C", 0.5, 0.8333, 0.2214], ["C", 0.5, 0.3333, 0.2214], ["C", 0.6667, 0.6667, 0.2214], ["C", 0.8333, 0.0, 0.2214], ["C", 0.6667, 0.1667, 0.2214], ["C", 0.8333, 0.5, 0.2214], ["C", 0.0, 0.8333, 0.2214], ["C", 0.0, 0.3333, 0.2214], ["H", 0.1667, 0.6667, 0.2435], ["H", 0.3333, 0.0, 0.2435], ["H", 0.1667, 0.1667, 0.2435], ["H", 0.3333, 0.5, 0.2435], ["H", 0.5, 0.8333, 0.2435], ["H", 0.5, 0.3333, 0.2435], ["H", 0.6667, 0.6667, 0.2435], ["H", 0.8333, 0.0, 0.2435], ["H", 0.6667, 0.1667, 0.2435], ["H", 0.8333, 0.5, 0.2435], ["H", 0.0, 0.8333, 0.2435], ["H", 0.0, 0.3333, 0.2435], ["O", 0.3536, 0.178, 0.966], ["O", 0.2193, 0.3136, 0.6469], ["Nb", 0.1608, 0.1542, 0.6258], ["O", 0.8387, 0.5203, 0.8662], ["O", 0.4641, 0.27, 0.9207], ["O", 0.7648, 0.2045, 0.6512], ["O", 0.8247, 0.1601, 0.9667], ["O", 0.0889, 0.4893, 0.6496], ["O", 0.8165, 0.7756, 0.8626], ["O", 0.9937, 0.691, 0.8244], ["O", 0.49, 0.4806, 0.9666], ["Nb", 0.8704, 0.9059, 0.8905], ["O", 0.9513, 0.3253, 0.8763], ["O", 0.6507, 0.7364, 0.752], ["Nb", 0.7351, 0.0244, 0.9386], ["O", 0.6544, 0.6339, 0.6474], ["O", 0.9779, 0.4752, 0.6009], ["O", 0.6954, 0.8899, 0.6581], ["O", 0.6791, 0.3454, 0.6018], ["Nb", 0.1579, 0.6536, 0.8126], ["O", 0.1991, 0.3324, 0.966], ["O", 0.4734, 0.8714, 0.6426], ["Nb", 0.998, 0.5232, 0.882], ["O", 0.6683, 0.845, 0.9057], ["O", 0.0019, 0.5821, 0.7019], ["O", 0.3154, 0.1717, 0.6003], ["Nb", 0.0201, 0.605, 0.6636], ["O", 0.5072, 0.5868, 0.7994], ["O", 0.5108, 0.8993, 0.7529], ["Nb", 0.5324, 0.1792, 0.9436], ["O", 0.8911, 0.084, 0.9163], ["Nb", 0.3471, 0.3437, 0.9409], ["Nb", 0.1632, 0.6081, 0.9382], ["Nb", 0.4067, 0.5007, 0.8329], ["O", 0.2597, 0.5574, 0.8174], ["O", 0.8463, 0.6791, 0.9655], ["Nb", 0.635, 0.0309, 0.6657], ["O", 0.3351, 0.3092, 0.8118], ["Nb", 0.4686, 0.6876, 0.8993], ["Nb", 0.6906, 0.9111, 0.7343], ["O", 0.3829, 0.253, 0.6987], ["Nb", 0.8032, 0.6209, 0.8341], ["O", 0.0188, 0.5037, 0.9657], ["O", 0.3144, 0.6576, 0.9662], ["Al", 0.9945, 0.8298, 0.9507], ["O", 0.0053, 0.9845, 0.9664], ["O", 0.5144, 0.408, 0.7625], ["O", 0.1682, 0.7562, 0.7449], ["Nb", 0.5435, 0.7344, 0.6343], ["Nb", 0.3178, 0.0767, 0.6896], ["O", 0.1344, 0.6245, 0.8569], ["O", 0.1847, 0.2538, 0.7572], ["Nb", 0.9916, 0.5761, 0.7439], ["O", 0.3529, 0.0877, 0.7732], ["O", 0.1978, 0.7769, 0.6551], ["O", 0.0029, 0.075, 0.8702], ["O", 0.841, 0.0622, 0.754], ["O", 0.4948, 0.013, 0.9668], ["O", 0.1669, 0.3334, 0.6005], ["Nb", 0.3265, 0.9324, 0.6301], ["O", 0.6463, 0.8124, 0.6004], ["O", 0.366, 0.9996, 0.7213], ["O", 0.4662, 0.064, 0.6656], ["O", 0.9947, 0.0413, 0.6518], ["O", 0.4269, 0.5159, 0.9163], ["O", 0.5329, 0.5005, 0.6007], ["Nb", 0.3482, 0.9178, 0.7568], ["O", 0.012, 0.1839, 0.7058], ["O", 0.6638, 0.3226, 0.9665], ["O", 0.9316, 0.7427, 0.6641], ["O", 0.1851, 0.8461, 0.6016], ["Al", 0.8302, 0.327, 0.62], ["O", 0.8371, 0.5961, 0.7529], ["O", 0.6477, 0.0093, 0.7044], ["O", 0.0449, 0.5544, 0.7824], ["Nb", 0.6739, 0.6122, 0.7786], ["O", 0.8263, 0.1829, 0.6007], ["Nb", 0.0917, 0.267, 0.8849], ["O", 0.0432, 0.6487, 0.9145], ["O", 0.1468, 0.8168, 0.9645], ["O", 0.3853, 0.586, 0.65], ["O", 0.6357, 0.114, 0.9211], ["O", 0.4345, 0.6582, 0.8626], ["O", 0.6735, 0.8642, 0.9644], ["O", 0.1089, 0.9745, 0.6981], ["O", 0.9734, 0.3849, 0.7398], ["O", 0.0144, 0.0262, 0.5995], ["Nb", 0.9357, 0.9038, 0.6786], ["O", 0.3323, 0.6402, 0.6034], ["O", 0.2369, 0.3652, 0.8608], ["Nb", 0.3473, 0.2624, 0.7758], ["O", 0.1327, 0.4638, 0.9135], ["O", 0.8273, 0.4768, 0.6439], ["Al", 0.2264, 0.4728, 0.6294], ["O", 0.7114, 0.4879, 0.8057], ["O", 0.4721, 0.0107, 0.6011], ["Nb", 0.012, 0.2309, 0.7395], ["O", 0.194, 0.2444, 0.9148], ["O", 0.2489, 0.0498, 0.647], ["O", 0.799, 0.8726, 0.7082], ["O", 0.2872, 0.823, 0.7952], ["O", 0.8338, 0.6698, 0.5996], ["O", 0.3496, 0.7459, 0.9145], ["Nb", 0.701, 0.5336, 0.6232], ["O", 0.9648, 0.8568, 0.9154], ["O", 0.7895, 0.7499, 0.8042], ["O", 0.572, 0.5216, 0.8475]]}, "definitions": "The barrier for holes is the channel's valence edge less the insulator's, and that for electrons is the insulator's conduction edge less the channel's. By our own rule, the glass's valence edge passes over one filled level for every 20 anions, which in oxides usually puts it 0.2 to 0.7 eV under the highest, and with nitrogen can put it further. Its conduction edge passes over up to as many empty levels that are spread over fewer than ten atoms.", "run_times": ["r²SCAN and HSE06 on the channel's crystal (8 atoms): 8 s on 16 vCPUs (Intel Xeon).", "melt, quench and vibrations of the glass with PET-MAD, 6 runs (102 atoms): 1,402 to 2,180 s each on 4 vCPUs (AMD EPYC).", "r²SCAN relaxation of the glass in the DFT code, 6 runs (102 atoms): 174 to 1,583 s each on 16 vCPUs (AMD EPYC, Intel Xeon).", "levels of the glass in the DFT code, once with HSE06 and twice with dielectric-dependent PBE0, 6 runs (102 atoms): 289 to 652 s each on 16 vCPUs (AMD EPYC, Intel Xeon).", "melt and quench of the insulator on the channel with PET-MAD, 10 runs (275 atoms): 995 to 2,035 s each on 16 vCPUs (AMD EPYC).", "r²SCAN relaxation of the stack in the DFT code, 10 runs (371 atoms): 245 to 726 s each on 16 vCPUs (AMD EPYC, Intel Xeon)."]}